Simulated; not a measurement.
{"formula": "NbI5", "space_group": "P-1", "property": "the paramagnet's gap, local moments and mass enhancement, from its d electrons' repulsion", "method": {"name": "DFT+DMFT, starting from the crystal as relaxed in r²SCAN+rVV10", "program": "w2dynamics 1.1.5; Quantum ESPRESSO 7.5; TRIQS 4.0.2", "settings": {"double_counting": "following", "kelvin": 600, "anion_u": true}, "run_in": "r²SCAN+DMFT at 600 K", "by_quantity": ["band gap: r²SCAN+DMFT at 600 K, paramagnetic"], "in_general": "Dynamical mean-field theory solves open d shells' density–density repulsion by quantum Monte Carlo, without magnetic order, spin–orbit coupling or correlations between atoms. It starts from DFT, with a fixed U lowering anions' p levels. U is from linear response (±0.5 eV), and J 70% of the atom's. Gaps are mostly within 1 eV of measurement (Fe₂O₃'s is nearly doubled), γ within about threefold. Some Mott insulators stay metallic. Its bands are r²SCAN's, or PBEsol's if that loop fails, lets a d count run away or loses a high spin. In our tests, whose pseudopotentials kept their model core charges, its gaps on r²SCAN's and PBEsol's bands differed by up to about 0.8 eV, either way. On r²SCAN's bands with those pseudopotentials, over a third of the high-spin oxides of Mn, Fe and Co didn't settle, and so got no values. On PBEsol's, the fluoride MnF₂'s gap is 2 to 4 eV too narrow. Quantum ESPRESSO gives the bands and U. TRIQS gives the orbitals and lattice sums, and w2dynamics the Monte Carlo, which TRIQS repeats. Our own scripts run the loop, fit the self-energy, and derive gaps, masses and γ.", "caveats": ["A broad band may give none, though it holds many states. The gap is found from a self-energy that is continued from imaginary frequencies, so gaps that differ by under about 0.4 eV may differ only by noise.", "Hund's coupling, the double counting and the use of a U on anions were chosen here to suit measured gaps, masses and heat capacities, perhaps including this crystal's."]}, "structure": {"cell": {"a": 7.031, "b": 7.623, "c": 10.353, "alpha": 108.98, "beta": 90.95, "gamma": 116.28}, "sites": [["Nb", "2i", 0.1069, 0.2231, 0.2236], ["I", "2i", 0.0759, 0.8129, 0.558], ["I", "2i", 0.1272, 0.6113, 0.85], ["I", "2i", 0.2479, 0.1897, 0.9542], ["I", "2i", 0.3167, 0.0052, 0.2507], ["I", "2i", 0.4606, 0.592, 0.3369]], "relaxed_in": "r²SCAN+rVV10", "starting_structure": "a measured one from the Crystallography Open Database"}, "values": {"paramagnet's_state_by_DMFT_(insulator_semimetal_bad_metal_damped_metal_or_Fermi_liquid)": "insulator", "paramagnet's_gap_by_DMFT_in_eV": 1.1, "magnetic_ions'_share_of_the_states_at_the_poorer_edge_of_the_gap_by_DMFT_taken_as_0_if_there_is_no_gap_or_a_wide_band_sets_it_in_%": 0, "mass_enhancement_by_DMFT": null, "electronic_heat_capacity_coefficient_γ_by_DMFT_per_formula_unit_in_mJ/(mol_K²)": null, "paramagnet's_largest_lasting_local_moment_along_one_axis_by_DMFT_in_μB": 0, "largest_instantaneous_local_moment_along_one_axis_by_DMFT_in_μB": 1.63}, "notes_on_the_results": {"notes": ["DFT+DMFT of the paramagnet at 600 K, by w2dynamics and TRIQS on Quantum ESPRESSO's r²SCAN bands without spin (with a GGA's pseudopotentials, remade without their model core charges). The p levels are lowered by a fixed U, from linear response in other compounds: 3 eV on I. The d shells have U from linear response in PBEsol and J at 70% of the free atom's: 2.9 and 0.48 eV for Nb.", "The paramagnet is an insulator, with a gap of 1.1 eV, where the bands have a gap of 1.1 eV. In their nearest 0.5 eV, the main bodies of states are 3% Nb d on the filled side and 69% Nb d on the empty one.", "Nb's d shell holds 3.64 electrons with its share of the bonds (3.74 in the bands), and that number fluctuates by ±1.11. Electrons in each orbital: t₂g 0.58; t₂g 0.58; t₂g 0.59; eg 0.92; eg 0.97.", "Nb's moment is 1.63 μB at any instant, as a root mean square along one axis, and 0.00 μB of that lasts rather than being screened. Its d states peak at about −3.2, +0.8 and +2.9 eV from the middle of the gap. Peaks that lie over 1 eV away are rough, and may merge. A broad band may give none, though it holds many states. The gap is found from a self-energy that is continued from imaginary frequencies, so gaps that differ by under about 0.4 eV may differ only by noise."]}, "run_times": {"this_calculation": ["Quantum ESPRESSO, DFPT@PBEsol linear-response Hubbard U with its ground state (12 atoms, 1 perturbed atom, coarse k- and q-meshes): 2.6 min on 16 vCPUs (AMD EPYC)."]}}